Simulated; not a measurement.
{"title": "H₂O(g) + CH₃* → OH* + CH₄(g), at a surface Ga atom on otherwise H-covered GaN(0001)", "sort": "exchange with a surface group", "process": "epitaxy on GaN from the vapour, or its doping, pretreatment or contamination", "equation": "H₂O(g) + CH₃* → OH* + CH₄(g)", "surface": "H-covered GaN(0001): the face that ends in Ga. Three top atoms in four bear H, except at the reacting site. The site is two neighbouring top atoms (Ga and Ga), of which the first bears CH₃ and the second H. The step takes place at the first of those two atoms. In the equation, * marks a group on the surface.", "molecules": ["water"], "series": [{"series": "exchange with a surface group, as the reaction changes (crystal: GaN; face: (0001); cover of the other sites: H; other atom's group: H; at a surface Ga atom, with one top atom in four uncovered)", "what_changes": "the reaction", "here": "H₂O(g) + CH₃* → OH* + CH₄(g)"}, {"series": "exchange with a surface group, as the crystal changes (reaction: H₂O(g) + CH₃* → OH* + CH₄(g); face: (0001); cover of the other sites: H; other atom's group: H)", "what_changes": "the crystal", "here": "GaN, at a surface Ga atom, with one top atom in four uncovered"}], "method": {"slab": "The slab has 8 atomic layers, and was built at the bulk's r²SCAN+rVV10 lattice constants. Its lowest two layers are held, as is the underside's ending of H on three dangling bonds in four and BF₃ on the fourth. The top's reconstruction and cover were chosen, and weren't tested against others. For this record DFT relaxed all but the 45 held atoms of the slab's 129 (Ga₄₈B₃CH₂₀N₄₈F₉), in a periodic cell of 11.01 by 11.01 Å at 120° (1.05 nm²) that is 27.5 Å high.", "dft": "Plane-wave PAW DFT in our DFT code, with a cutoff of 570 eV (around which the plane waves fade out), a 2×2 mesh of k-points shifted from Γ by 0.5 and 0.5 of a step, Gaussian smearing of 0.02 eV and a dipole correction. Each gas is one molecule in a box, at the same cutoff. Structures were converged on r²SCAN+rVV10's own forces, to 0.03 eV/Å unless a doubt says otherwise, by our optimiser, in which a learned potential only chooses the next point. Each energy is then a single point with a search for lower electronic states, magnetic ones included. The values in HSE06-D3(BJ), rev-vdW-DF2, RPBE and ωB97M-V are such single points on r²SCAN+rVV10's structures, and not those methods' own minima or saddles. RPBE has no dispersion term, so can put a state that dispersion binds, as it does a large adsorbed molecule, far too high.", "search": "Paths were searched with the potential PET-MAD (PET-MAD-S 1.6, learned from r²SCAN without spin), with D3(BJ) added. From 1 choice of reacting atoms it relaxed 96 poses with the bonds half made, tried to climb from 2 of them to saddles, and drove the bonds from 10 other starts, and found 11 paths, repeats included. 2 of the lowest paths were then tried in DFT. The record gives one that runs downhill from the gas if there is one, and otherwise the lowest, preferring those without side reactions. Each saddle has a negative curvature in DFT, and was followed down on both sides. A lower path, or another reaction altogether, may exist. Any barrier between the gas and the path's start wasn't searched for in DFT.", "zero_point_terms": "They are harmonic, from the vibrations of 11 atoms at and around the reacting bonds, with all the others held. Each is for r²SCAN+rVV10's own states, and needn't suit a method whose value is between others.", "warnings": "The optimiser's points go through the program's interface for dynamics, which can warn of a trajectory's energy whenever the search jumps to an unrelated structure. A real change of electronic state at a given structure shows against its single point, and is then listed as a doubt."}, "known_errors": ["This sort of step hasn't been checked against measurements. Where 17 of our saddles' energies from the gas were set against experiments, mostly for small molecules on silicon and metals, r²SCAN+rVV10 was off by 0.38 eV on average (70% of their mean size), and too low in 16. On the same structures the error was 0.30 eV (55%) in rev-vdW-DF2, 0.28 eV (51%) in RPBE.", "In 94 random steps of this kind, a second search with two to four times the tries found a path more than 0.1 eV lower, or one with no barrier, in 6, where barriers averaged 1.0 eV. Six slower ones hadn't ended, and neither search can find a mechanism that wasn't among its routes.", "On our structures, mostly of non-metals, VASP's single points repeated 133 of r²SCAN+rVV10's barriers to 0.008 eV on average (1% of their mean size), and 159 reaction energies to 0.012 eV (1%). A finer k-mesh moved such values by under 0.01 eV on average (under 1%), and by 0.17 eV at most.", "Energies are electronic ones, extrapolated to no smearing, with no zero-point, thermal or entropy terms and no spin–orbit coupling. They hold for this slab and coverage, and the slab's size wasn't varied for this case."], "reacting_bonds": {"site_and_mechanism": "the molecule's H atom bonds to the surface group's C atom, and the rest of the molecule stays on the surface", "bonds_to_form": ["H131–C126"], "bonds_to_break": ["O130–H131", "Ga6–C126"], "pairs_that_the_search_drew_together": ["O130–Ga6"]}, "outcome": "One saddle was found on the path.", "values": [{"quantity": "barrier", "definition": "The energy of the saddle less that of the adsorbed complex. The path itself starts 0.03 eV above the latter, and no barrier between those two was calculated.", "eV": {"r²SCAN+rVV10": 0.82, "HSE06-D3(BJ)": 0.91, "rev-vdW-DF2": 0.81, "RPBE": 0.88, "ωB97M-V": 1.01}, "agreement": "The slab's 4 methods with dispersion span 0.20 eV, or 24% of r²SCAN+rVV10's value.", "zero_point_term_to_add_eV": {"r²SCAN+rVV10": -0.14}}, {"quantity": "saddle's energy from the gas", "definition": "The energy of the saddle less that of the reactants apart. It's negative where the saddle lies below the gas's level.", "eV": {"r²SCAN+rVV10": -0.59, "HSE06-D3(BJ)": -0.42, "rev-vdW-DF2": -0.37, "RPBE": 0.2, "ωB97M-V": -0.38}, "agreement": "The slab's 4 methods with dispersion agree on the sign, and span 0.22 eV, or 37% of r²SCAN+rVV10's value. RPBE, without dispersion, has the opposite sign to r²SCAN+rVV10.", "zero_point_term_to_add_eV": {"r²SCAN+rVV10": -0.02}}, {"quantity": "reverse barrier", "definition": "The energy of the saddle less that of the path's end.", "eV": {"r²SCAN+rVV10": 0.44, "HSE06-D3(BJ)": 0.46, "rev-vdW-DF2": 0.46, "RPBE": 0.61, "ωB97M-V": 0.58}, "agreement": "The slab's 4 methods with dispersion span 0.14 eV, or 32% of r²SCAN+rVV10's value.", "zero_point_term_to_add_eV": {"r²SCAN+rVV10": -0.08}}, {"quantity": "adsorption energy", "definition": "The energy of the adsorbed complex less that of the reactants apart. It's negative where the gas binds, before it reacts. Only places near the reacting sites were searched.", "eV": {"r²SCAN+rVV10": -1.41, "HSE06-D3(BJ)": -1.33, "rev-vdW-DF2": -1.18, "RPBE": -0.68, "ωB97M-V": -1.39}, "agreement": "The slab's 4 methods with dispersion agree on the sign, and span 0.23 eV, or 16% of r²SCAN+rVV10's value. RPBE, without dispersion, has the same sign as r²SCAN+rVV10.", "zero_point_term_to_add_eV": {"r²SCAN+rVV10": 0.11}}, {"quantity": "reaction energy", "definition": "The energy of the products apart less that of the reactants apart. It's negative where the step releases energy. The surface after was relaxed from this path's end, and may not be in its lowest form.", "eV": {"r²SCAN+rVV10": -0.64, "HSE06-D3(BJ)": -0.48, "rev-vdW-DF2": -0.56, "RPBE": -0.61, "ωB97M-V": -0.55}, "agreement": "The slab's 4 methods with dispersion agree on the sign, and span 0.16 eV, or 25% of r²SCAN+rVV10's value. RPBE, without dispersion, has the same sign as r²SCAN+rVV10.", "zero_point_term_to_add_eV": {"r²SCAN+rVV10": 0.02}}, {"quantity": "reaction energy to the lowest product found", "definition": "The same equation's energy, to the lowest product of a separate search over sites and conformers, which a learned potential proposed and DFT relaxed. No path to that product was calculated. This case's series take this value. In it Ga6 is bonded to N20, N17, N16 and O130; Ga10 is bonded to N20, N22, N24 and O130; O130 is bonded to H132, Ga6 and Ga10.", "eV": {"r²SCAN+rVV10": -0.74, "HSE06-D3(BJ)": -0.57, "rev-vdW-DF2": -0.66, "RPBE": -0.64, "ωB97M-V": -0.66}, "agreement": "The slab's 4 methods with dispersion agree on the sign, and span 0.17 eV, or 23% of r²SCAN+rVV10's value. RPBE, without dispersion, has the same sign as r²SCAN+rVV10."}, {"quantity": "reaction energy before anything leaves", "definition": "The energy of the path's end less that of the reactants apart.", "eV": {"r²SCAN+rVV10": -1.02, "HSE06-D3(BJ)": -0.87, "rev-vdW-DF2": -0.83, "RPBE": -0.4, "ωB97M-V": -0.96}, "agreement": "The slab's 4 methods with dispersion agree on the sign, and span 0.19 eV, or 19% of r²SCAN+rVV10's value. RPBE, without dispersion, has the same sign as r²SCAN+rVV10.", "zero_point_term_to_add_eV": {"r²SCAN+rVV10": 0.06}}, {"quantity": "desorption energy of what leaves", "definition": "The energy of the products apart less that of the path's end. It includes the surface's relaxation afterwards, and no barrier to it was searched for.", "eV": {"r²SCAN+rVV10": 0.38, "HSE06-D3(BJ)": 0.39, "rev-vdW-DF2": 0.27, "RPBE": -0.21, "ωB97M-V": 0.41}, "agreement": "The slab's 4 methods with dispersion agree on the sign, and span 0.14 eV, or 37% of r²SCAN+rVV10's value. RPBE, without dispersion, has the opposite sign to r²SCAN+rVV10.", "zero_point_term_to_add_eV": {"r²SCAN+rVV10": -0.04}}], "rate_constants": {"about": "log₁₀ of rates in s⁻¹ over one saddle at one site, by harmonic transition-state theory. Each takes its method's energies, and r²SCAN+rVV10's quantum vibrations of the atoms that the zero-point terms cover, with those under 50 cm⁻¹ raised to that. The spread is that of the methods with dispersion. It isn't the whole error, since tunnelling, other paths, anharmonic motion and the other atoms' entropy are left out. None is given where a barrier is too low for the theory, or from a molecule that the method binds by under 3kT. They haven't been checked against measurements, and aren't rates of growth or etching.", "tables": [{"of": "From the gas over the saddle. It's for a free site and an ideal gas at 1 Torr, and holds while adsorbed molecules mostly desorb again. None is given where they would mostly fill the site.", "rates": [{"celsius": 700, "log10_per_second": {"r²SCAN+rVV10": null, "HSE06-D3(BJ)": 4.3, "rev-vdW-DF2": 4.0, "RPBE": 1.0, "ωB97M-V": 4.1}}, {"celsius": 900, "log10_per_second": {"r²SCAN+rVV10": 4.7, "HSE06-D3(BJ)": 3.9, "rev-vdW-DF2": 3.7, "RPBE": 1.3, "ωB97M-V": 3.8}, "spread_in_decades": 1.0}, {"celsius": 1100, "log10_per_second": {"r²SCAN+rVV10": 4.4, "HSE06-D3(BJ)": 3.7, "rev-vdW-DF2": 3.6, "RPBE": 1.5, "ωB97M-V": 3.6}, "spread_in_decades": 0.8}]}, {"of": "From the adsorbed complex over the saddle. The molecule can desorb instead, so this doesn't rank gases by how readily they react.", "rates": [{"celsius": 700, "log10_per_second": {"r²SCAN+rVV10": 9.1, "HSE06-D3(BJ)": 8.6, "rev-vdW-DF2": 9.2, "RPBE": 8.8, "ωB97M-V": 8.1}, "spread_in_decades": 1.1}, {"celsius": 900, "log10_per_second": {"r²SCAN+rVV10": 9.7, "HSE06-D3(BJ)": 9.3, "rev-vdW-DF2": 9.8, "RPBE": 9.5, "ωB97M-V": 8.9}, "spread_in_decades": 0.9}, {"celsius": 1100, "log10_per_second": {"r²SCAN+rVV10": 10.2, "HSE06-D3(BJ)": 9.8, "rev-vdW-DF2": 10.2, "RPBE": 10.0, "ωB97M-V": 9.5}, "spread_in_decades": 0.7}]}, {"of": "Backwards from the path's end over the saddle. The molecule can desorb instead, so this doesn't rank gases by how readily they react.", "rates": [{"celsius": 700, "log10_per_second": {"r²SCAN+rVV10": 9.7, "HSE06-D3(BJ)": 9.6, "rev-vdW-DF2": null, "RPBE": null, "ωB97M-V": 9.0}}, {"celsius": 900, "log10_per_second": {"r²SCAN+rVV10": 10.0, "HSE06-D3(BJ)": 9.9, "rev-vdW-DF2": null, "RPBE": null, "ωB97M-V": 9.4}}, {"celsius": 1100, "log10_per_second": {"r²SCAN+rVV10": null, "HSE06-D3(BJ)": null, "rev-vdW-DF2": null, "RPBE": null, "ωB97M-V": 9.7}}]}]}, "states": {"about": "All of these are r²SCAN+rVV10's, unless a key names another method. An atom's number is its place in the cell, and a bonded neighbour is any atom within about 1.3 times the sum of the covalent radii, which at a saddle can be a mere contact. Energies count from the surface before the step, with any arriving gas far away. An imaginary wavenumber is from DFT's curvature along a direction that the optimiser's model gave, so its size is a lower limit. Stiff vibrations are the harmonic ones above 1300 cm⁻¹, of the atoms around the reacting bonds alone. A slab's gap and edges are those of the whole thin slab at its k-points, surface states and underside included, so they aren't the material's own. Those points omit Γ, so they can overstate even the slab's gap, and serve only to compare states. Where a molecule has no bound empty level, its LUMO is a state of its box. The dipole is the whole cell's, and is positive where its positive end is on top.", "in_order": [{"state": "the surface before the step", "is": "a minimum", "lengths_Å": {"Ga6–C126": 1.96}, "stiff_vibrations_per_cm": [1442, 1449, 3036, 3105, 3134], "bonded_neighbours_Å": {"Ga6": "C126 1.96, N17 1.97, N20 2.00, N16 2.00", "C126": "H129 1.09, H128 1.09, H127 1.09, Ga6 1.96"}, "bader_charges_e": {"Ga6": 1.54, "C126": -0.42}, "gap_eV": {"r²SCAN+rVV10": 3.23, "HSE06-D3(BJ)": 4.13}, "band_edges_from_the_vacuum_eV": {"r²SCAN+rVV10": {"highest_filled": -7.01, "lowest_empty": -3.78}, "HSE06-D3(BJ)": {"highest_filled": -7.55, "lowest_empty": -3.42}}, "dipole_e_Å": 0.71}, {"state": "the arriving gas", "is": "a molecule of H₂O", "lengths_Å": {"O130–H131": 0.96}, "stiff_vibrations_per_cm": [1642, 3812, 3915], "bonded_neighbours_Å": {"O130": "H131 0.96, H132 0.96", "H131": "O130 0.96"}, "bader_charges_e": {"O130": -1.14, "H131": 0.57}, "homo_lumo_gap_eV": {"r²SCAN+rVV10": 7.22, "HSE06-D3(BJ)": 7.97}}, {"state": "the adsorbed complex", "is": "a minimum off the path, the lowest that was found with the gas whole, which may lie at another site", "energy_eV": -1.41, "lengths_Å": {"O130–H131": 0.97, "O130–Ga1": 2.04, "H132–Ga1": 2.53}, "stiff_vibrations_per_cm": [1440, 1448, 1611, 3031, 3105, 3130, 3533, 3672], "bonded_neighbours_Å": {"Ga1": "N16 1.90, N13 1.91, N23 1.91, O130 2.04", "O130": "H131 0.97, H132 0.98, Ga1 2.04", "H131": "O130 0.97", "H132": "O130 0.98"}, "bader_charges_e": {"Ga1": 1.7, "O130": -1.21, "H131": 0.63, "H132": 0.63, "sum over the atoms from the gas": 0.05}, "gap_eV": {"r²SCAN+rVV10": 3.29, "HSE06-D3(BJ)": 4.19}, "dipole_e_Å": 0.99, "other_bonds_since_the_reactants": "Ga1–O130 formed"}, {"state": "the path's start", "is": "a minimum", "energy_eV": -1.38, "lengths_Å": {"H131–C126": 2.3, "O130–H131": 0.97, "Ga6–C126": 1.98, "O130–Ga6": 3.6}, "other_bonds_since_the_reactants": "Ga1–O130 formed"}, {"state": "the saddle", "is": "a saddle", "energy_eV": -0.59, "lengths_Å": {"H131–C126": 1.33, "O130–H131": 1.33, "Ga6–C126": 2.19, "O130–Ga6": 3.14}, "angles_deg": {"O130–H131–C126": 162, "Ga6–C126–H131": 72}, "imaginary_wavenumber_per_cm": 1068, "stiff_vibrations_per_cm": [1449, 1501, 1600, 2994, 3069, 3143, 3787], "bonded_neighbours_Å": {"Ga6": "N16 1.92, N17 1.92, N20 1.95, C126 2.19", "C126": "H128 1.09, H129 1.09, H127 1.10, H131 1.33, Ga6 2.19", "O130": "H132 0.96, Ga1 1.89", "H131": "C126 1.33"}, "bader_charges_e": {"Ga6": 1.64, "C126": -0.5, "O130": -1.21, "H131": 0.44}, "gap_eV": {"r²SCAN+rVV10": 3.28, "HSE06-D3(BJ)": 4.18}, "dipole_e_Å": 0.97, "other_bonds_since_the_reactants": "Ga1–O130 formed"}, {"state": "the path's end", "is": "a minimum", "energy_eV": -1.02, "lengths_Å": {"H131–C126": 1.1, "O130–H131": 2.17, "Ga6–C126": 2.72, "O130–Ga6": 3.56}, "bonded_neighbours_Å": {"Ga6": "N16 1.88, N17 1.88, N20 1.91", "C126": "H128 1.09, H129 1.09, H127 1.09, H131 1.10", "O130": "H132 0.96, Ga1 1.81", "H131": "C126 1.10"}, "bader_charges_e": {"Ga6": 1.63, "C126": -0.07, "O130": -1.25, "H131": 0.04}, "gap_eV": {"r²SCAN+rVV10": 3.26, "HSE06-D3(BJ)": 4.16}, "dipole_e_Å": 0.83, "other_bonds_since_the_reactants": "Ga1–O130 formed"}, {"state": "the surface after the step", "is": "a minimum", "lengths_Å": {"O130–Ga6": 3.44}, "stiff_vibrations_per_cm": [3842], "bonded_neighbours_Å": {"Ga6": "N16 1.86, N17 1.87, N20 1.90", "O130": "H132 0.96, Ga1 1.80"}, "bader_charges_e": {"Ga6": 1.61, "O130": -1.24}, "gap_eV": {"r²SCAN+rVV10": 3.2, "HSE06-D3(BJ)": 4.1}, "band_edges_from_the_vacuum_eV": {"r²SCAN+rVV10": {"highest_filled": -7.13, "lowest_empty": -3.93}, "HSE06-D3(BJ)": {"highest_filled": -7.67, "lowest_empty": -3.57}}, "dipole_e_Å": 0.63, "other_bonds_since_the_reactants": "Ga1–O130 formed"}, {"state": "the leaving gas", "is": "a molecule of CH₄", "lengths_Å": {"H131–C126": 1.09}, "bonded_neighbours_Å": {"C126": "H131 1.09, H129 1.09, H127 1.09, H128 1.09", "H131": "C126 1.09"}, "bader_charges_e": {"C126": 0.02, "H131": -0.01}, "homo_lumo_gap_eV": {"r²SCAN+rVV10": 9.73, "HSE06-D3(BJ)": 10.18}}]}, "structures": {"about": "Positions in Å of the reacting groups and the atoms that hold them, with the vacuum along +z. The slab is periodic in its plane, so two bonded atoms may be printed a cell apart. The minima and saddles are r²SCAN+rVV10's.", "the path's start": "Ga1 3.67 0.00 16.23; Ga6 3.65 3.17 16.52; N16 4.59 1.60 15.78; N17 1.83 3.18 15.77; N20 4.60 4.75 15.77; C126 3.66 3.21 18.50; H127 3.69 4.25 18.85; H128 2.74 2.79 18.92; H129 4.54 2.72 18.92; O130 3.51 0.02 18.26; H131 3.52 0.92 18.63; H132 2.66 -0.39 18.53", "the saddle": "Ga1 3.66 0.01 16.32; Ga6 3.66 3.12 16.38; N16 4.62 1.59 15.73; N17 1.83 3.17 15.78; N20 4.59 4.74 15.79; C126 3.64 3.12 18.56; H127 3.69 4.18 18.29; H128 2.71 3.04 19.14; H129 4.51 2.97 19.19; O130 3.64 0.52 18.14; H131 3.62 1.86 18.15; H132 2.90 0.18 18.66", "the path's end": "Ga1 3.66 -0.02 16.42; Ga6 3.66 3.15 16.17; N16 4.61 1.58 15.76; N17 1.82 3.17 15.78; N20 4.60 4.76 15.77; C126 3.62 3.35 18.88; H127 3.68 4.27 18.28; H128 2.67 3.37 19.41; H129 4.47 3.36 19.56; O130 3.74 0.23 18.21; H131 3.68 2.40 18.34; H132 3.26 -0.42 18.73"}, "run_times": ["relaxations with the learned potential PET-MAD and D3(BJ) (129 atoms): 22 s on 8 vCPUs (Intel Xeon).", "search for the step's paths with the learned potential PET-MAD and D3(BJ), 2 runs (132 atoms): 1,110 to 3,281 s each on 16 vCPUs (AMD EPYC).", "r²SCAN+rVV10 relaxation in our DFT code, with the learned potential PET-MAD choosing the steps, 9 runs (127 to 132 atoms): 69 to 547 s each on 16 vCPUs (AMD EPYC, AMD EPYC 9R45, Intel Xeon, Intel Xeon 6975P-C).", "r²SCAN+rVV10 single point in our DFT code, with a search for lower electronic states, 12 runs (127 to 132 atoms): 134 to 476 s each on 16 vCPUs (AMD EPYC, Intel Xeon).", "r²SCAN+rVV10 relaxation of a molecule in our DFT code, with the learned potential PET-MAD choosing the steps, 2 runs (3 to 5 atoms): 20 to 29 s each on 8 vCPUs (AMD EPYC, Intel Xeon).", "r²SCAN+rVV10 single point of a molecule in our DFT code, with a search for lower electronic states, 2 runs (3 to 5 atoms): 17 to 34 s each on 8 vCPUs (AMD EPYC, Intel Xeon).", "r²SCAN+rVV10 search for saddles and their ends in our DFT code, with the learned potential PET-MAD choosing the steps (132 atoms): 1,176 s on 16 vCPUs (Intel Xeon 6975P-C).", "search for the lowest product with the learned potential PET-MAD and D3(BJ), 2 runs (132 atoms): 272 to 290 s each on 16 vCPUs (AMD EPYC, Intel Xeon).", "rev-vdW-DF2 single point in our DFT code, with a search for lower electronic states, 3 runs (127 to 129 atoms): 87 to 312 s each on 16 vCPUs (AMD EPYC, Intel Xeon).", "RPBE single point in our DFT code, with a search for lower electronic states, 3 runs (127 to 129 atoms): 82 to 292 s each on 16 vCPUs (AMD EPYC, Intel Xeon).", "HSE06-D3(BJ) single point in our DFT code, with a search for lower electronic states, 2 runs (127 atoms): 28 to 29 s each on one H100.", "ωB97M-V single point in our DFT code, with a search for lower electronic states, 2 runs (127 atoms): 62 to 65 s each on one H100.", "rev-vdW-DF2 single point of a molecule in our DFT code, with a search for lower electronic states, 2 runs (3 to 5 atoms): 19 to 20 s each on 8 vCPUs (AMD EPYC, Intel Xeon).", "RPBE single point of a molecule in our DFT code, with a search for lower electronic states, 2 runs (3 to 5 atoms): 11 to 12 s each on 8 vCPUs (AMD EPYC, Intel Xeon).", "HSE06-D3(BJ) single point of a molecule in our DFT code, with a search for lower electronic states, 2 runs (3 to 5 atoms): 17 to 23 s each on 8 vCPUs (AMD EPYC, Intel Xeon).", "ωB97M-V single point of a molecule in our DFT code, with a search for lower electronic states, 2 runs (3 to 5 atoms): 63 to 64 s each on 8 vCPUs (Intel Xeon).", "HSE06-D3(BJ) single point in our DFT code, with a search for lower electronic states (129 atoms): 26 s on one H200.", "ωB97M-V single point in our DFT code, with a search for lower electronic states (129 atoms): 73 s on one H200.", "rev-vdW-DF2 single points on 4 structures in our DFT code, with a search for lower electronic states (132 atoms): 738 s on 16 vCPUs (Intel Xeon).", "RPBE single points on 4 structures in our DFT code, with a search for lower electronic states (132 atoms): 935 s on 16 vCPUs (AMD EPYC).", "HSE06-D3(BJ) single points on 4 structures in our DFT code, with a search for lower electronic states (132 atoms): 6,332 s on 16 vCPUs (Intel Xeon).", "a run of our DFT code that needed more memory (127 atoms): 2,870 s on 16 vCPUs (AMD EPYC).", "ωB97M-V single points on 4 structures in our DFT code, with a search for lower electronic states (132 atoms): 26,933 s on 32 vCPUs (Intel Xeon).", "r²SCAN+rVV10 force constants by finite differences in our DFT code, 5 runs (127 to 132 atoms): 963 to 3,927 s each on 16 vCPUs (AMD EPYC, Intel Xeon).", "r²SCAN+rVV10 force constants by finite differences in our DFT code, 2 runs (3 to 5 atoms): 47 to 115 s each on 8 vCPUs (AMD EPYC, Intel Xeon)."]}